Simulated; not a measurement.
{"property": "XPS core-level shifts at a defect", "host": "wurtzite GaN", "formula": "GaN", "space_group": "P6_3mc", "defect": "Be on a site of Ga next to In on a site of Ga", "symbol": "Be_Ga–In_Ga(-1)", "charge": -1, "series": ["Core-level shifts of Be in wurtzite GaN", "Core-level shifts of In in wurtzite GaN", "Core-level shifts of the host's atoms around a guest on a site of Ga next to In on a site of Ga in wurtzite GaN"], "method": "Every value is calculated by DFT, and not measured, in the plane-wave PAW program VASP 6.6.1. The cell has 156 sites, on a lattice from r²SCAN in our DFT code, with one mean-value k-point, a cutoff of 410 eV, a finer grid for the density than usual and the PAW files Be_GW, Ga_d_GW, In_d and N. The start is the lowest state of this charge in an earlier search of many sites, shapes and spins, in r²SCAN and HSE06. Its relaxation is in the meta-GGA r²SCAN, as a closed shell. That state's bonds, charges and core levels are used to choose at most three atoms, within 5.5 Å of the defect. On that structure, r²SCAN, the screened hybrid HSE06 and the GGA PBEsol give each one's binding energy as the difference of two total energies (ΔSCF), without and with a whole core hole. Its electron leaves the cell, the valence electrons relax, and the atoms and the other core electrons are held. The hole has no spin, and there is no spin–orbit coupling. Such an energy holds a constant of the PAW file, so only its shift is given, from a reference in the same supercell. Our own code aligns each cell with the perfect one by its far atoms' core levels, and takes out the potential of a charged defect's images, as Kumagai and Oba's point charges (Phys. Rev. B 89, 195205) in the crystal's calculated static permittivity. Bader charges are from critic2, with the smooth valence density summed in the whole density's basins, so they can differ from all-electron ones. The warm-ups start from neutral atoms' density, which in a charged cell draws a harmless warning from VASP's mixer (BRMIX).", "definitions": "A positive shift is to a higher binding energy. It's that between two peaks of one sample, with one Fermi level, in the limit of few defects. A defect that moves the Fermi level also moves all the peaks together, which isn't counted. A charged defect's own potential is counted, with no screening by free carriers or by a nearby defect of the other sign. The initial-state part is from the Kohn–Sham core level in the ground state, and the screening part is the rest, which is negative where the electrons screen the hole better than at the reference. The final state is the one that an SCF with a closed shell reached, and there are no satellites, widths or intensities. Few atoms lie beside a dilute defect, so a shift doesn't show that its peak could be seen. A small v is a vacancy.", "lab_check": "This method missed its lab check, whose mark was a mean miss of 25%. On 36 shifts of a host's atom with one or two known bonds changed, r²SCAN's mean miss was 0.63 eV, or 56% of the measured shifts' mean size (59% in HSE06 and 52% in PBEsol). Of the 34 that were measured at 0.3 eV or more, it gave 33 the right sign and 1 almost no shift, but it gave the smaller shift of Si–H in silicon the wrong sign. All are lines of O, C, Si, Ge or As, so no metal's line was checked, and none was measured at a lone defect in a bulk crystal. They are of the same bond at a surface, at an interface or in a film, where its strain, screening and charge differ. Our shift was too large in 13 of the 14 where our defect was charged (mostly O–H), and too small in 15 of the 22 where it was neutral. On 6 shifts between two forms of a guest, mostly in heavily doped or implanted samples, r²SCAN's mean miss was 2.55 eV (89%), with every sign right. Most of that miss is from two shifts in SiO₂ between forms of opposite charge, which it made about 2.5 times too large.", "known_error": "In our tests in r²SCAN, a cell about twice as large moved 35 shifts at 16 charged defects by a mean 0.02 eV (1.5% of their mean size) and at most 0.08, and 12 shifts at 6 neutral ones by a mean 0.04 eV (6%) and at most 0.15, at a deep defect in silicon. A cutoff of 600 eV with harder PAW files for the light elements moved 20 shifts by a mean 0.01 eV (0.7%). Like atoms' core levels in the perfect cells differ by up to 0.04 eV, and mostly by under 0.01, so a shift of under 0.1 eV means little. Searching 61 defects again, with three times the random moves, found a lower state at 7 of their 183 stable charges (4%).", "notes": ["For Be 1s, r²SCAN's initial-state shifts are rough, and so are its screening parts. The whole shifts aren't affected."], "lines": [{"line": "Be 1s", "atom": "Be1", "which": "the defect's own Be", "neighbours_in_r²SCAN": "4 N at 1.78 to 1.85 Å", "Bader_charge_in_r²SCAN_e": 1.71, "against": "the line of Be_Ga(-1) in the same crystal", "shift_eV": {"r²SCAN": -0.08, "HSE06": -0.08, "PBEsol": -0.08}, "agreement_between_methods": "The three methods agree that it's within 0.1 eV of zero. They span 0.00 eV.", "alignment_and_images_included_in_r²SCAN_eV": 0.08, "reference_sites_in_r²SCAN": [{"neighbours": "4 N at 1.82 to 1.83 Å", "Bader_charge_e": 1.71}]}, {"line": "In 3d", "atom": "In2", "which": "the defect's own In", "neighbours_in_r²SCAN": "4 N at 2.09 to 2.13 Å", "Bader_charge_in_r²SCAN_e": 1.53, "against": "the line of In_Ga(0) in the same crystal", "shift_eV": {"r²SCAN": -0.44, "HSE06": -0.45, "PBEsol": -0.43}, "agreement_between_methods": "The three methods agree on the sign. They span 0.02 eV, or 5% of their mean size.", "parts_in_r²SCAN_eV": {"initial_state": -0.44, "screening": 0.0}, "alignment_and_images_included_in_r²SCAN_eV": -0.38, "reference_sites_in_r²SCAN": [{"neighbours": "4 N at 2.10 to 2.11 Å", "Bader_charge_e": 1.55}]}, {"line": "N 1s", "atom": "N3", "which": "the N whose bonds the defect changes most, or one of several such, which is on or near a site of its own, 1.8 Å from the nearest part of the defect", "neighbours_in_r²SCAN": "1 Be at 1.78 Å, 2 Ga at 1.92 to 1.93 Å and 1 In at 2.09 Å", "Bader_charge_in_r²SCAN_e": -1.71, "against": "the line of N in the perfect crystal", "shift_eV": {"r²SCAN": -0.98, "HSE06": -0.98, "PBEsol": -0.93}, "agreement_between_methods": "The three methods agree on the sign. They span 0.05 eV, or 5% of their mean size.", "parts_in_r²SCAN_eV": {"initial_state": -0.97}, "alignment_and_images_included_in_r²SCAN_eV": -0.31, "reference_sites_in_r²SCAN": [{"neighbours": "4 Ga at 1.95 Å", "Bader_charge_e": -1.61}]}], "structure_in_r²SCAN": {"shape": "One Be lies on a 4-fold site of Ga, with 4 N at 1.78 to 1.85 Å. One In lies on a 4-fold site of Ga, with 4 N at 2.09 to 2.13 Å. Those two atoms are 3.15 Å apart.", "largest_force_eV_per_Å": 0.02, "triplet_above_the_closed_shell_at_this_structure_and_k_point_eV": 3.09, "nearest_and_most_shifted_atoms": {"columns": "atom, x, y and z (Å from the defect's middle), Bader charge (e), and initial-state shift (eV; Be 1s, Ga 2p, In 3d and N 1s) from its own site in the perfect crystal, or for one of the defect's own atoms from its reference", "rows": ["Be1 -0.794 -1.358 0.003 +1.71 -0.09", "In2 0.795 1.359 -0.002 +1.53 -0.44", "N3 -0.894 0.294 -0.638 -1.71 -0.97", "N4 -2.258 -2.225 -0.585 -1.73 -0.88", "N5 0.740 -2.194 -0.587 -1.72 -0.81", "N6 -0.757 -1.333 1.848 -1.72 -0.84", "N7 2.565 0.427 -0.677 -1.61 -0.54", "N8 0.840 1.420 2.117 -1.61 -0.50", "N9 0.839 3.381 -0.671 -1.61 -0.44", "Ga10 -2.319 -2.247 -2.524 +1.60 -0.42", "Ga11 -3.879 -1.347 0.005 +1.61 -0.42", "Ga12 -2.308 -2.237 2.557 +1.60 -0.43", "Ga13 -2.320 -4.056 0.011 +1.60 -0.44", "Ga14 0.811 -4.036 0.006 +1.60 -0.42", "Ga15 0.812 -2.241 -2.528 +1.60 -0.43", "Ga16 0.800 -2.230 2.554 +1.60 -0.44", "Ga17 2.398 -1.375 0.003 +1.60 -0.47", "N18 -0.754 -1.354 -3.254 -1.61 -0.50"]}, "references": {"Be_Ga(-1)": "One Be lies on a 4-fold site of Ga, with 4 N at 1.82 to 1.83 Å.", "In_Ga(0)": "One In lies on a 4-fold site of Ga, with 4 N at 2.10 to 2.11 Å."}, "primitive_cell_Å": ["3.1839 0.0000 0.0000", "-1.5920 2.7574 0.0000", "0.0000 0.0000 5.1846"], "supercell_matrix": [[3, -1, 1], [-2, -3, 2], [1, -2, -2]], "nearest_image_Å": 12.6}, "run_times": ["r²SCAN relaxation in VASP, with core levels and a triplet's single point, 3 runs (156 atoms): 978 to 1,561 s each on 16 vCPUs (AMD EPYC).", "r²SCAN relaxation of the perfect cell in VASP, with core levels (156 atoms): 701 s on 16 vCPUs (AMD EPYC).", "r²SCAN single point in VASP, and its Bader charges in critic2, 4 runs (156 atoms): 422 to 605 s each on 16 vCPUs (AMD EPYC).", "r²SCAN single points without a core hole and with each, in VASP, from a semilocal warm-up, 4 runs (156 atoms): 855 to 3,732 s each on 16 vCPUs (AMD EPYC, Intel Xeon).", "HSE06 single point without a core hole, in VASP, from a semilocal warm-up, 4 runs (156 atoms): 2,185 to 3,034 s each on 16 vCPUs (AMD EPYC, Intel Xeon).", "HSE06 single point with a core hole, in VASP, from a semilocal warm-up, 6 runs (156 atoms): 1,786 to 4,526 s each on 16 vCPUs (AMD EPYC, Intel Xeon).", "PBEsol single points without a core hole and with each, in VASP, from a semilocal warm-up, 4 runs (156 atoms): 486 to 3,104 s each on 16 vCPUs (AMD EPYC).", "PBEsol single point without a core hole, in VASP, from a semilocal warm-up (156 atoms): 181 s on 16 vCPUs (Intel Xeon)."]}